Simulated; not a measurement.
{"formula": "Mo5NiRh6", "space_group": "Immm", "property": "optical response and colour of a metal", "method": {"name": "r²SCAN", "program": "dft", "known_error": "In our tests on 21 metals, its reflectance near 633 nm missed the measured one by 4 percentage points in the median, but by 19 to 28 in copper, TiN and AuAl₂, and in an earlier test by 38 in VN."}, "notes": ["The spectrum is that of independent particles, without local fields or spin–orbit coupling. The free electrons' damping isn't calculated, but taken as 0.1 eV. The transitions between bands are smeared by 0.1 eV, and their lifetimes, which would smooth peaks and dips, are left out.", "A reflectance is a flat surface's at normal incidence, and the colour is that of its mirror reflection in daylight. They and ε are means over polarisations. The film is free-standing and has that mean ε, and the sunlight is AM1.5G. The sphere is far smaller than the wavelength, and a value for a range is a mean over photon energy.", "The lowest plasmon is taken as the first energy at which ε₁ rises through zero with an ε₂ under 2, or under 5 if that zero is sharp. The strongest peak of energy loss can lie far higher. Over 8 eV ε₁ often grazes zero, so the plasmon can be many eV wide, and another zero could have counted. Its energy hasn't been tested against measurement."], "structure": {"cell": {"a": 3.841, "b": 7.681, "c": 11.491}, "sites": [["Mo", "2a", 0, 0, 0], ["Mo", "4i", 0, 0, 0.3338], ["Mo", "4j", 0.5, 0, 0.1651], ["Ni", "2d", 0.5, 0, 0.5], ["Rh", "4h", 0, 0.2437, 0.5], ["Rh", "8l", 0, 0.2528, 0.1664]], "relaxed_in": "r²SCAN", "starting_structure": "a calculated one from the Alexandria database"}, "values": {"unscreened_plasma_energy_of_free_electrons_eV": 3.94, "least_unscreened_plasma_energy_over_polarisations_eV": 3.19, "polarisation_of_plasmon_and_onset": "along a", "lowest_plasmon_eV": 9.96, "interband_onset_eV": null, "reflectance_percent": {"450 nm": 68, "550 nm": 68, "633 nm": 70, "650 nm": 70}, "permittivity_at_633_nm": {"ε1": -10, "ε2": 45}, "interband_ε2": {"0.5 eV": 144, "0.75 eV": 101, "1 eV": 78, "1.25 eV": 72, "1.5 eV": 62, "2 eV": 44, "3 eV": 28, "5 eV": 9.0}, "plasmonic_quality_−ε1/ε2_at_633_nm": 0.23, "colour_CIELAB": {"L*": 86, "a*": 1, "b*": 0, "C*": 1}, "sunlight_absorbed_by_an_opaque_piece_percent": 29, "daylight_through_a_10_nm_film_percent": 9, "width_of_hyperbolic_range_eV": 0.0, "absorption_of_a_small_sphere_in_water_um2_per_um3": {"400 to 700 nm": 7.0, "700 to 1350 nm": 2.2}, "mean_interband_ε2_from_800_to_2500_nm": 86}, "ground_state": {"method": "r²SCAN", "program": "dft", "energy_above_hull_meV_per_atom": 53, "magnetic_order": "none"}, "notes_on_the_results": {"notes": ["The free electrons' plasma energy is 3.94 eV (4.6 along a, 3.2 along b and 3.9 along c). The plasmon is given for light polarised along a, where the crystal conducts best. That polarisation's ε₁ first rises through zero at 1.04 eV, but with an ε₂ of 72 that is too damped to count as a plasmon. The lowest zero that is sharp, or has little loss, is the plasmon at 9.96 eV.", "For light polarised along a, the ε₂ of the transitions between bands is already over 1 at 0.3 eV, the lowest energy that is looked at, so no onset is given. A clear window, in which it stays under 1 just above the plasmon, is looked for only where the plasmon lies under 5 eV.", "At 633 nm, depending on the polarisation, it reflects 71% along a, 66% along b and 72% along c, a contrast of 6 points.", "The absorption of a small sphere of it in water has no strong, clear peak between 0.5 and 5 eV, but rises to 41 μm² per μm³ by 5 eV. The sphere's plasmon needs ε₁ near −3.5 and a small ε₂.", "From 1.04 eV to 1.30 eV, ε₁ is negative for one polarisation and positive for another, and that is the widest of several such stretches. But to count as hyperbolic it has to be larger in size than ε₂ in both, and no such range is 0.05 eV wide. Within that stretch it comes nearest at 1.16 eV, where ε is 4.1 + 72i along a, −3.6 + 64i along b and −3.2 + 82i along c."]}, "run_times": {"this_property": ["r²SCAN single point with independent-particle optics (12 atoms, 400 k-points, 100-point k-mesh for the optics, 211 bands, k·p interpolation between the k-points): 5.6 min on 4 vCPUs (Intel Xeon)."]}}